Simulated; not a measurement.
{"formula": "Sr2PdZn2P3", "space_group": "P6_3/mmc", "property": "electric field gradients and quadrupole couplings", "method": {"name": "r²SCAN", "program": "dft", "known_error": "In our tests on 74 crystals, 83 quadrupole couplings of various elements lay typically 10% from the measured ones, and within 25% four times in five, though small ones can be far off."}, "notes": ["The gradients are for atoms at rest. Vzz is the tensor's principal value of largest size. A coupling is the size of eQVzz/h, for the isotope's tabulated quadrupole moment Q (Stone, IAEA, INDC(NDS)-0833, 2021). A site's number counts its element's sites in the structure's order."], "caution": "Some of these results are doubtful; see the notes after them.", "values": {"sites": {"Sr": {"Vzz_1e21_V_per_m2": -2.4, "asymmetry": 0.0, "isotope": "87Sr", "quadrupole_coupling_size_MHz": 17.7, "highest_NQR_line_MHz": 2.95}, "Pd": {"Vzz_1e21_V_per_m2": null}, "Zn": {"Vzz_1e21_V_per_m2": 0.7, "asymmetry": 0.0, "Vzz_axis": "along c (towards a neighbouring P)", "isotope": "67Zn", "quadrupole_coupling_size_MHz": 2.07, "highest_NQR_line_MHz": 0.622}, "P1": {"Vzz_1e21_V_per_m2": -5.02, "asymmetry": 0.0}, "P2": {"Vzz_1e21_V_per_m2": -1.42, "asymmetry": 0.0}}}, "structure": {"cell": {"a": 4.106, "c": 23.131}, "sites": [["Sr", "4e", 0, 0, 0.1533], ["Pd", "2c", "1/3", "2/3", 0.25], ["Zn", "4f", "1/3", "2/3", 0.5396], ["P", "2d", "1/3", "2/3", 0.75], ["P", "4f", "1/3", "2/3", 0.0686]], "relaxed_in": "r²SCAN", "starting_structure": "a calculated one, made by putting other elements into a structure from the Materials Project or the Crystallography Open Database and relaxing it with the learned potential PET-OMat"}, "ground_state": {"method": "r²SCAN", "program": "dft", "energy_above_hull_meV_per_atom": 3, "magnetic_order": "none"}, "notes_on_the_results": {"notes": ["In 10²¹ V/m², Vzz comes out as +5.59 (asymmetry 0.00) at Pd. That isn't given as a value, since it's what is left of large parts that cancel, on which our codes have disagreed.", "At Sr, P1 and P2, a coarser mesh of k-points may change the gradient by up to a quarter, or by 0.04 × 10²¹ V/m² where it is small."]}, "run_times": {"this_property": ["r²SCAN single point with electric field gradients, 2 runs (16 atoms): 11 s (768 k-points) and 11 s (432 k-points) on 16 vCPUs (AMD EPYC)."]}}